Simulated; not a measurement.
{"material": "amorphous SiO₂/largely crystalline HfO₂ with an oxide layer of Mo", "family": "dipole layers between amorphous silica and largely crystalline hafnia", "design": {"dopant": "Mo", "codopant": null, "share": 50}, "added_cations_1e14_per_cm2": {"Mo": 7.26}, "method": "Learned potentials made this structure. NEP89 quenched the two films, and PET-MAD relaxed them, and then, with every mass set to 25 u, melted the middle of the stack at 5000 K, held it at 3200 K for 4.5 ps, cooled it to 1400 K in 9 ps and then to 100 K, and relaxed it. r²SCAN at 500 eV (PAW, Γ point, dipole correction) then relaxed it for up to 12 steps, towards 0.12 eV/Å. Atoms tagged 0 stayed where the potentials put them, and those tagged 2 moved as one body. The undoped stacks' and crystalline oxides' values were calculated beforehand in the DFT code, with the same PAW files. A threshold shift is the vacuum step of a blank, which is the same stack with a layer of HfO₂, less this stack's.", "check_against_measurements": "This method missed its check: for six elements, differences between mean shifts were 0.32 V off, where 0.25 was allowed and predicting no change gives 0.44. That supports a large change's direction, and not its size. The other quantities are unchecked. No measured shift was compared for Mo.", "limits": "There is no silicon channel, gate metal or fixed charge, and the layer was put at the interface by hand. The potentials have no explicit long-range electrostatics. PET-MAD's energies favour large dipoles more than r²SCAN's do, so it probably exaggerates differences between layers. The slab's free faces can set its gap. The melt's height is fixed by an assumed volume for each oxide, which the added thickness mostly repeats.", "note": "This is one small glass. Its step scatters from glass to glass by 0.6 to 1.2 V, depending on the layer, so only the mean of many is a prediction. A state's shares are as the DFT code divides it among the atoms, and another division would give other shares.", "zero_of_the_shifts": "The blank only adds HfO₂ to HfO₂, which should shift nothing, yet its vacuum step lies 0.26 ± 0.05 V from that of the stack with no layer, for an unknown cause. So the zero of these shifts is unsure by about that much, and those from the blank were mostly more negative than the measured ones. This layer's mean shift is negative from the blank and positive from the stack with no layer, so the calculation doesn't show which way it moves a threshold.", "threshold_shift_of_all_cells_V": {"mean": -0.252, "standard_error": 0.083, "cells": 124, "mean_from_the_stack_with_no_layer": 0.008}, "r2SCAN": {"vacuum_step_hafnia_less_silica_eV": -1.13, "slab_gap_eV": 2.205, "highest_filled_state_shares": {"O": 0.95, "Si": 0.0, "Hf": 0.05, "Mo": 0.0}, "lowest_empty_state_shares": {"O": 0.38, "Si": 0.0, "Hf": 0.01, "Mo": 0.6}, "threshold_shift_V": -0.463, "largest_force_left_eV_per_angstrom": 0.052, "dopants": {"Mo": {"effective_coordination_number": 4.18, "oxygen_bond_angstrom": 1.808, "share_of_its_oxygens_on_Si": 0.06, "share_of_its_oxygens_on_Hf": 0.45}}, "Si_O_Si_bridges": 47, "oxygens_on_one_Si": 2, "O_O_bonds": 0}, "structure_from_the_learned_potentials": {"cell_angstrom": [10.5, 10.5, 31.0], "elements": "O O O Si O O Si O O Si Si Si O O Si Si O Si O Si O Si Si Si O O Si O Si O O O Si Si O O Si O O Si O O Si O O O O O O O O O O Si O Si Si O O Si O O O O O O O O Si O O O O O O O Hf Hf Hf Hf Hf Hf O Hf O Hf O O O O Hf O Hf O O O Hf O O Hf O O O O O O Hf Hf O O O O Hf Hf O O O O O O O O O O Hf O O O O O Hf Hf Hf Hf O Hf O Hf O O O O O Hf O Mo O O O O Mo O O O O O O O O O Mo O Mo O Mo O O O Mo O Mo O O O O Mo", "tags": "10010000100000111011110111110010001010000100001011110011000110000111010121122221211111121222112222112211111121212121211121222121221122221212122111111111111111111111111111111111", "positions_angstrom": [[1.2, 10.279, 12.866], [1.394, 6.51, 7.534], [8.62, 4.161, 5.277], [9.588, 7.268, 11.033], [8.257, 10.079, 8.816], [5.277, 7.773, 5.749], [3.845, 8.242, 6.316], [9.301, 0.424, 6.715], [5.045, 8.443, 10.206], [4.896, 7.31, 9.027], [1.675, 0.043, 8.902], [8.517, 4.153, 8.405], [9.757, 8.275, 7.448], [2.667, 0.768, 7.865], [8.455, 9.934, 10.394], [6.993, 2.087, 11.145], [4.474, 6.915, 12.237], [6.628, 7.547, 6.602], [4.558, 5.926, 9.817], [2.555, 0.114, 11.987], [4.04, 2.235, 10.022], [7.457, 9.012, 13.624], [4.367, 3.67, 6.32], [4.872, 8.461, 11.836], [9.94, 10.288, 10.958], [9.025, 5.919, 11.818], [7.924, 4.826, 11.281], [0.058, 8.001, 12.117], [2.022, 5.938, 6.152], [6.277, 7.185, 8.169], [8.332, 8.314, 10.739], [3.202, 4.806, 6.185], [3.911, 0.792, 6.855], [8.727, 9.536, 7.366], [6.543, 2.538, 9.637], [3.847, 7.892, 7.92], [10.308, 9.588, 12.39], [3.892, 2.138, 5.897], [4.679, 3.568, 7.909], [0.535, 7.675, 8.255], [0.061, 2.708, 6.446], [8.056, 3.234, 11.664], [7.195, 4.681, 5.947], [7.486, 8.92, 6.535], [1.434, 8.998, 8.498], [0.747, 5.16, 5.435], [8.909, 9.7, 13.255], [3.81, 9.864, 6.074], [10.445, 7.055, 9.666], [7.499, 0.553, 11.093], [6.27, 8.93, 12.517], [3.087, 1.622, 12.345], [7.202, 4.192, 7.485], [10.064, 4.243, 6.096], [6.427, 5.294, 11.641], [4.838, 5.56, 11.402], [5.148, 2.332, 8.837], [7.341, 6.294, 5.886], [0.371, 0.977, 8.701], [4.166, 2.584, 11.607], [2.211, 0.058, 10.413], [2.702, 7.331, 5.562], [9.688, 4.899, 7.548], [8.979, 2.593, 8.521], [5.714, 4.137, 5.469], [6.035, 5.504, 18.202], [4.016, 4.209, 11.808], [8.212, 4.97, 9.714], [9.943, 1.676, 7.57], [8.161, 6.82, 20.036], [5.21, 1.019, 7.851], [3.705, 9.5, 12.283], [9.938, 0.901, 25.723], [0.932, 9.294, 20.051], [1.646, 0.264, 16.489], [1.189, 3.295, 23.707], [2.941, 4.712, 24.188], [1.189, 2.049, 25.295], [8.194, 7.294, 25.298], [9.816, 5.663, 20.357], [6.441, 4.713, 24.188], [8.252, 3.025, 21.58], [6.538, 8.856, 17.344], [8.169, 8.239, 21.606], [8.356, 1.66, 19.964], [6.506, 0.358, 20.331], [1.387, 1.294, 20.27], [8.2, 8.543, 23.716], [6.498, 4.424, 22.037], [1.19, 5.822, 23.908], [9.941, 9.958, 24.201], [1.192, 8.544, 23.715], [1.192, 2.903, 21.617], [9.87, 7.096, 21.855], [9.944, 8.59, 25.678], [2.94, 8.592, 25.671], [8.19, 2.047, 25.293], [2.938, 3.344, 25.663], [4.617, 1.587, 20.096], [6.443, 5.674, 20.312], [9.939, 3.343, 25.668], [4.689, 0.574, 23.904], [9.924, 9.623, 22.111], [6.467, 9.67, 22.08], [2.864, 2.159, 15.281], [10.306, 5.614, 18.191], [4.745, 8.271, 21.585], [3.103, 5.729, 20.366], [4.692, 5.826, 23.9], [10.381, 1.635, 14.986], [6.438, 3.343, 25.659], [6.501, 1.886, 21.697], [2.938, 9.96, 24.197], [8.413, 2.104, 17.995], [2.945, 6.149, 25.716], [4.816, 9.664, 20.136], [8.192, 0.57, 23.909], [9.931, 4.403, 22.02], [9.973, 1.827, 21.816], [2.819, 4.435, 21.958], [2.94, 0.904, 25.719], [8.153, 4.274, 19.983], [1.188, 0.572, 23.91], [4.687, 3.3, 23.705], [6.44, 9.961, 24.197], [3.018, 1.914, 21.865], [6.442, 6.15, 25.716], [7.748, 7.455, 14.02], [8.196, 3.294, 23.707], [8.192, 5.823, 23.904], [10.041, 0.219, 20.391], [4.752, 3.037, 21.622], [4.688, 2.05, 25.289], [4.693, 7.296, 25.295], [9.941, 6.148, 25.721], [9.942, 4.71, 24.193], [4.582, 2.943, 17.26], [1.192, 7.295, 25.299], [6.437, 7.123, 21.836], [6.443, 8.592, 25.668], [2.947, 9.76, 21.865], [4.691, 8.548, 23.712], [6.438, 0.903, 25.717], [1.144, 8.122, 21.591], [8.188, 9.645, 20.148], [0.141, 3.438, 14.838], [6.631, 0.89, 18.26], [5.67, 2.157, 12.086], [2.131, 2.557, 17.855], [3.026, 0.226, 18.621], [5.779, 4.296, 16.948], [6.822, 9.857, 14.845], [1.209, 4.367, 15.98], [1.201, 6.49, 20.281], [10.411, 6.784, 14.934], [8.266, 0.824, 16.398], [5.526, 5.046, 15.451], [10.092, 3.011, 17.379], [4.755, 0.388, 16.443], [9.946, 0.477, 18.228], [10.367, 0.286, 16.439], [0.83, 3.628, 13.334], [8.816, 6.264, 14.986], [9.981, 9.25, 15.909], [0.96, 4.328, 17.974], [2.522, 5.128, 18.333], [8.299, 6.405, 16.577], [9.036, 4.358, 14.685], [3.198, 1.608, 16.834], [3.005, 7.205, 21.848], [6.498, 10.365, 16.636], [4.721, 6.881, 20.043], [0.719, 3.884, 19.831], [7.336, 3.417, 16.896], [4.711, 4.348, 20.166], [3.138, 0.481, 20.344]]}, "structure_after_r2SCAN": {"cell_angstrom": [10.5, 10.5, 31.0], "elements": "O O O Si O O Si O O Si Si Si O O Si Si O Si O Si O Si Si Si O O Si O Si O O O Si Si O O Si O O Si O O Si O O O O O O O O O O Si O Si Si O O Si O O O O O O O O Si O O O O O O O Hf Hf Hf Hf Hf Hf O Hf O Hf O O O O Hf O Hf O O O Hf O O Hf O O O O O O Hf Hf O O O O Hf Hf O O O O O O O O O O Hf O O O O O Hf Hf Hf Hf O Hf O Hf O O O O O Hf O Mo O O O O Mo O O O O O O O O O Mo O Mo O Mo O O O Mo O Mo O O O O Mo", "tags": "10010000100000111011110111110010001010000100001011110011000110000111010121122221211111121222112222112211111121212121211121222121221122221212122111111111111111111111111111111111", "positions_angstrom": [[1.227, 10.273, 12.855], [1.394, 6.51, 7.534], [8.62, 4.161, 5.277], [9.59, 7.274, 11.032], [8.257, 10.079, 8.816], [5.277, 7.773, 5.749], [3.845, 8.242, 6.316], [9.301, 0.424, 6.715], [5.09, 8.431, 10.222], [4.896, 7.31, 9.027], [1.675, 0.043, 8.902], [8.517, 4.153, 8.405], [9.757, 8.275, 7.448], [2.667, 0.768, 7.865], [8.461, 9.936, 10.395], [7.001, 2.093, 11.142], [4.495, 6.918, 12.25], [6.628, 7.547, 6.602], [4.538, 5.934, 9.817], [2.58, 0.114, 11.979], [4.047, 2.238, 10.025], [7.501, 9.045, 13.682], [4.367, 3.67, 6.32], [4.911, 8.46, 11.854], [9.95, 10.278, 10.952], [9.025, 5.925, 11.812], [7.925, 4.834, 11.273], [0.056, 8.005, 12.119], [2.022, 5.938, 6.152], [6.277, 7.185, 8.169], [8.334, 8.319, 10.743], [3.202, 4.806, 6.185], [3.911, 0.792, 6.855], [8.727, 9.536, 7.366], [6.546, 2.537, 9.633], [3.847, 7.892, 7.92], [10.328, 9.595, 12.391], [3.892, 2.138, 5.897], [4.679, 3.568, 7.909], [0.535, 7.675, 8.255], [0.061, 2.708, 6.446], [8.062, 3.244, 11.658], [7.195, 4.681, 5.947], [7.486, 8.92, 6.535], [1.434, 8.998, 8.498], [0.747, 5.16, 5.435], [8.944, 9.732, 13.27], [3.81, 9.864, 6.074], [10.451, 7.058, 9.668], [7.511, 0.559, 11.098], [6.291, 8.923, 12.594], [3.102, 1.621, 12.348], [7.202, 4.192, 7.485], [10.064, 4.243, 6.096], [6.426, 5.298, 11.615], [4.836, 5.568, 11.399], [5.148, 2.332, 8.837], [7.341, 6.294, 5.886], [0.371, 0.977, 8.701], [4.174, 2.59, 11.608], [2.22, 0.057, 10.409], [2.702, 7.331, 5.562], [9.688, 4.899, 7.548], [8.979, 2.593, 8.521], [5.714, 4.137, 5.469], [6.234, 5.69, 18.29], [4.025, 4.213, 11.81], [8.213, 4.975, 9.707], [9.943, 1.676, 7.57], [8.364, 7.023, 20.136], [5.21, 1.019, 7.851], [3.74, 9.51, 12.264], [10.147, 1.074, 25.826], [1.043, 9.389, 20.119], [1.877, 0.377, 16.632], [1.397, 3.467, 23.81], [3.15, 4.884, 24.292], [1.397, 2.221, 25.398], [8.403, 7.466, 25.401], [10.01, 5.848, 20.465], [6.649, 4.885, 24.291], [8.474, 3.208, 21.688], [6.737, 9.034, 17.439], [8.37, 8.424, 21.709], [8.575, 1.86, 20.053], [6.73, 0.566, 20.438], [1.604, 1.419, 20.416], [8.409, 8.715, 23.819], [6.703, 4.607, 22.138], [1.399, 5.994, 24.011], [10.15, 10.13, 24.304], [1.401, 8.716, 23.818], [1.391, 3.052, 21.734], [10.057, 7.258, 21.975], [10.153, 8.762, 25.781], [3.149, 8.764, 25.774], [8.398, 2.219, 25.396], [3.147, 3.517, 25.766], [4.872, 1.821, 20.179], [6.653, 5.874, 20.41], [10.148, 3.515, 25.772], [4.898, 0.746, 24.008], [10.137, 9.791, 22.213], [6.675, 9.848, 22.172], [2.942, 2.3, 15.418], [10.488, 5.786, 18.313], [4.95, 8.458, 21.688], [3.32, 5.925, 20.478], [4.9, 5.998, 24.003], [10.598, 1.749, 15.107], [6.646, 3.515, 25.762], [6.731, 2.07, 21.817], [3.147, 10.132, 24.3], [8.63, 2.237, 18.075], [3.154, 6.321, 25.82], [5.013, 9.894, 20.265], [8.401, 0.742, 24.012], [10.156, 4.566, 22.12], [10.173, 1.992, 21.93], [3.03, 4.593, 22.044], [3.148, 1.076, 25.822], [8.353, 4.474, 20.101], [1.396, 0.744, 24.013], [4.896, 3.472, 23.808], [6.648, 10.133, 24.3], [3.262, 2.076, 21.951], [6.65, 6.322, 25.819], [7.847, 7.503, 14.1], [8.404, 3.467, 23.81], [8.401, 5.995, 24.008], [10.25, 0.371, 20.486], [4.986, 3.243, 21.723], [4.897, 2.222, 25.392], [4.902, 7.468, 25.398], [10.149, 6.32, 25.824], [10.15, 4.882, 24.296], [4.775, 3.174, 17.265], [1.4, 7.467, 25.402], [6.636, 7.301, 21.945], [6.651, 8.764, 25.772], [3.123, 9.939, 21.933], [4.9, 8.72, 23.816], [6.646, 1.075, 25.82], [1.331, 8.288, 21.695], [8.388, 9.838, 20.253], [0.396, 3.572, 15.05], [6.85, 1.053, 18.354], [5.68, 2.163, 12.083], [2.362, 2.753, 17.986], [3.267, 0.452, 18.731], [6.022, 4.497, 17.018], [6.932, 9.936, 14.91], [1.46, 4.577, 16.138], [1.403, 6.631, 20.422], [10.536, 6.978, 14.991], [8.447, 0.95, 16.468], [5.874, 5.265, 15.513], [10.303, 3.179, 17.389], [4.96, 0.596, 16.54], [10.149, 0.654, 18.314], [10.609, 0.423, 16.528], [1.098, 3.755, 13.549], [8.975, 6.376, 15.086], [10.211, 9.399, 15.981], [1.155, 4.508, 18.109], [2.706, 5.314, 18.474], [8.504, 6.561, 16.685], [9.291, 4.473, 14.821], [3.406, 1.791, 16.961], [3.218, 7.382, 21.96], [6.704, 10.526, 16.702], [4.926, 7.098, 20.131], [0.872, 3.983, 19.918], [7.556, 3.588, 17.021], [4.93, 4.555, 20.266], [3.401, 0.697, 20.461]]}, "run_times": ["melt and quench of 2 cells with the learned potential PET-MAD, 64 runs (176 atoms): 2,245 to 7,920 s each on 4 vCPUs (AMD EPYC, Intel Xeon).", "r²SCAN relaxation, 128 runs (176 atoms): 134 to 1,519 s each on 16 vCPUs (AMD EPYC, Intel Xeon).", "HSE06 single point, 4 runs (176 atoms): 613 to 1,022 s each on 16 vCPUs (AMD EPYC, Intel Xeon)."]}